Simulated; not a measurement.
{"formula": "Ca2PaP3", "space_group": "C2/m", "property": "electric field gradients and quadrupole couplings", "method": {"name": "r²SCAN", "program": "dft", "known_error": "In our tests on 74 crystals, 83 quadrupole couplings of various elements lay typically 10% from the measured ones, and within 25% four times in five, though small ones can be far off."}, "notes": ["The gradients are for atoms at rest. Vzz is the tensor's principal value of largest size. A coupling is the size of eQVzz/h, for the isotope's tabulated quadrupole moment Q (Stone, IAEA, INDC(NDS)-0833, 2021). A site's number counts its element's sites in the structure's order. The gradients are calculated with harder PAW data than usual, which can change the gradients at elements other than Pa by about a tenth.", "Spin–orbit coupling is left out, which can move the gradients at and beside Pa. In our tests it moved some heavy elements' by next to nothing, and Bi's in Bi₂Se₃ by over half.", "The remaining notes are on the crystal's structure and ground state.", "Few compounds of Pa have been made, so a missing competing phase is likelier than usual.", "The gap in r²SCAN is typically 20 to 30% too narrow, by our tests."], "caution": "Some of these results are doubtful; see the notes after them.", "structure": {"cell": {"a": 7.106, "b": 12.304, "c": 7.058, "beta": 109.64}, "sites": [["Ca", "2a", 0, 0, 0], ["Ca", "2d", 0, 0.5, 0.5], ["Ca", "4g", 0, 0.3373, 0], ["Pa", "4h", 0, 0.1675, 0.5], ["P", "4i", 0.2265, 0, 0.7319], ["P", "8j", 0.2473, 0.1757, 0.27]], "relaxed_in": "r²SCAN", "starting_structure": "a calculated one from the Alexandria database"}, "values": {"sites": {"Ca1": {"Vzz_1e21_V_per_m2": -2.02, "asymmetry": 0.22, "isotope": "43Ca", "quadrupole_coupling_size_MHz": 2.0, "highest_NQR_line_MHz": 0.426}, "Ca2": {"Vzz_1e21_V_per_m2": 1.13, "asymmetry": 0.08, "isotope": "43Ca", "quadrupole_coupling_size_MHz": 1.11, "highest_NQR_line_MHz": 0.238}, "Ca3": {"Vzz_1e21_V_per_m2": -1.05, "asymmetry": 0.93, "isotope": "43Ca", "quadrupole_coupling_size_MHz": 1.04, "highest_NQR_line_MHz": 0.202}, "Pa": {"Vzz_1e21_V_per_m2": 6.69, "asymmetry": 0.22, "Vzz_axis": "at 56° to its shortest bond (to P)"}, "P1": {"Vzz_1e21_V_per_m2": -1.2, "asymmetry": 0.5}, "P2": {"Vzz_1e21_V_per_m2": -1.35, "asymmetry": 0.74}}}, "ground_state": {"method": "r²SCAN", "program": "dft", "energy_above_hull_meV_per_atom": 0, "magnetic_order": "none"}, "notes_on_the_results": {"notes": ["Where the asymmetry is near 1, Vzz's sign and axis say little."]}, "run_times": {"this_property": ["r²SCAN single point with electric field gradients (12 atoms, 135 k-points, 800 eV cutoff): 3.1 min on 4 vCPUs (Intel Xeon)."]}}